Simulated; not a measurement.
{"formula": "BiOCl", "space_group": "P4/nmm", "property": "point defect", "of": {"defect": "Pb on Bi's site"}, "method": {"name": "r²SCAN+rVV10 supercell at one k-point, searched from several starting structures in PBEsol, relaxed in VASP, given its energies by single points in our DFT code, corrected for its size, and set against HSE06's band edges", "program": "VASP 6.6.1 for the supercells' structures, with our DFT code for their energies, our DFT code for the band edges and the permittivity, and pydefect 0.10.1 for the correction", "known_error": "Twenty-four acceptors' levels were 0.26 eV from measured ones on average, and mostly too deep, and localised holes were up to 0.8 eV too deep; formation energies were 0.5 eV off for Schottky and Frenkel pairs, nearly all in halides, and a like calculation of neutral oxygen vacancies was 0.8 eV off. All those tests but the oxygen vacancies' had VASP's energies for the supercells, and not our DFT code's. The cells weren't relaxed again in our DFT code, which would usually change the energies only slightly."}, "notes": ["Charges from +1 to −1 were calculated, in a supercell of 48 atoms whose images lie 10.7 Å apart. There, at one mean-value k-point, away from Γ, VASP relaxed eight defect structures with PBEsol, and then, with r²SCAN+rVV10, the best at each charge that the defect held. A relaxation stops, often at its first step in the second functional, once it is predicted to gain under 4 meV more in the first or 8 meV in the second, and that gain is counted. One that runs out of steps may have up to 50 meV left. The size correction (after Kumagai and Oba) uses a static permittivity of 12 to 59 by axis.", "Spin–orbit coupling is left out, and could move a level in the 6p shell of Pb by half an eV or more, though hardly one in its 6s shell.", "The remaining notes are on the crystal's structure and ground state.", "Without spin–orbit coupling, a wide gap in r²SCAN+rVV10 of an oxide of Bi is typically within about 10% of the measured edge of absorption.", "With spin–orbit coupling a gap in r²SCAN+rVV10 is usually too narrow, so it needn't be nearer the real one than the gap without."], "caution": "Some of these results are doubtful; see the notes after them.", "structure": {"origin_choice": 2, "cell": {"a": 3.887, "c": 7.377}, "sites": [["Bi", "2c", 0.25, 0.25, 0.17], ["O", "2a", 0.75, 0.25, 0], ["Cl", "2c", 0.25, 0.25, 0.6492]], "relaxed_in": "r²SCAN+rVV10", "starting_structure": "a measured one from the Crystallography Open Database"}, "values": {"host_band_gap_eV": 3.58, "stable_charges": [1, 0, -1], "transition_levels": [{"charges": "+1/0", "above_valence_band_eV": 0.81, "below_conduction_band_eV": 2.77}, {"charges": "0/-1", "above_valence_band_eV": 0.92, "below_conduction_band_eV": 2.66, "kind": "hole localised at the defect"}], "formation_energy_with_fermi_level_at_valence_band_top_eV": {"+1": 0.26, "0": 1.07, "-1": 1.99}, "formation_energy_with_fermi_level_in_mid_gap_eV": 0.2, "growth_for_these_energies": {"favours_the_defect": "most", "chemical_potentials_from_elements_at_0_K_eV": {"Pb": -1.86, "Bi": -2.14}, "in_equilibrium_with": ["O₂ gas at 1000 K and 1 bar", "solid PbCl₂ from the Materials Project", "solid PbBiO₂Cl from the Materials Project"]}, "unpaired_electrons": {"+1": 0, "0": 1, "-1": 0}}, "ground_state": {"method": "r²SCAN+rVV10", "program": "our DFT code", "energy_above_hull_meV_per_atom": 0, "magnetic_order": "none"}, "notes_on_the_results": {"notes": ["Aligned by the mean electrostatic potential, HSE06's valence-band top lies 0.43 eV below r²SCAN+rVV10's, and its conduction-band bottom 0.18 eV above r²SCAN+rVV10's, whose gap is 2.96 eV with the supercell's settings. These values leave out spin–orbit coupling, which narrows the ground state's gap by 0.33 eV. Unless it is said below, a deep level stays put while those edges move, so its depth changes by that edge's shift.", "The formation energies and levels are from single points in our DFT code with r²SCAN+rVV10, at the same k-point, on the structures that VASP relaxed: the perfect cell's and the defect's at charges of +1, 0 and −1, and also as the trapped hole distorts it. The elements' energies are our DFT code's too, as the chemical potentials are. The structures, the spins, the orbitals that decide which states count and the relaxation that follows a capture are VASP's. So are r²SCAN's own gap and band edges above.", "At the level (0/−1) the hole is localised on a single Pb (one with 4 Cl and 4 O neighbours). Its energy is taken from the orbital that it empties, in the distorted cell with that orbital filled, since r²SCAN would spread it out, and moves with the valence-band top from r²SCAN to HSE06. In our tests holes that spread this far over their neighbours came out 0.2 to 0.3 eV too deep in a cell of the usual size.", "At a charge of −1, it has 4 O at 2.48 Å and 5 Cl at 3.06 to 3.36 Å, where Bi had 4 O at 2.31 Å and 5 Cl at 3.05 to 3.54 Å. At a charge of +1, it has 4 O at 2.25 Å and 4 Cl at 2.79 to 2.92 Å, where Bi had 4 O at 2.31 Å and 4 Cl at 3.05 Å. At a charge of 0 the defect has the localised hole. 36% of its orbital is on one Pb, with 16% in all on two Cl and 31% in all on four O nearby. The Pb's 4 bonds to O, of 2.48 Å, shorten by 0.14 Å, and its 4 bonds to Cl, of 3.07 Å, shorten by between 0.01 and 0.06 Å. The Pb moves 0.19 Å relative to those neighbours.", "The following capture's numbers are only for information, and aren't settled, since the carrier is loosely trapped, and in GaN such a one's emission came out 0.8 eV too low. At a charge of 0 the defect can capture an electron from the conduction-band bottom, which frees 2.66 eV. The atoms then move, by 3.5 amu^½ Å in mass-weighted distance, and give 0.76 eV to phonons, so the emission peaks at 1.90 eV. Of that relaxation, 0.30 eV is the correction for the cell's size, mostly for the ions' polarisation beyond it. The motion and its forces are only those within the cell. By the forces that set off that motion, the phonons' mean energy is 45 meV, and so the Huang–Rhys factor is 17. That makes the band 0.43 eV wide at half its height in the cold, and 0.52 eV at 300 K. The two states' parabolas cross 1.2 eV up, which is the classical barrier to capture without light. Any error in HSE06's gap passes into these energies.", "Whether the perfect crystal traps a hole as deeply isn't known.", "Cl₂ and O₂ are taken as no richer than at 1000 K and 1 bar, and all else is at 0 K. With the Fermi level less than 1.59 eV below the conduction-band bottom its energy is below zero, so it would form until it had pushed the Fermi level back.", "The charge 0 is stable by only 0.05 eV, which is within this method's error, so it may not be stable at all. Only the nearest neighbours are listed, so longer bonds may be left out. In such a compound of Bi, HSE06's gap may be too wide as well as too narrow, and the levels' depths err with it. The edges' error also passes into the formation energies of charged states, and of those with a shallow or localised carrier."]}, "run_times": {"this_property": ["Our DFT code, r²SCAN single point, 2 runs (6 atoms): 3 s (72 k-points) and 6 s (384 k-points) on 4 vCPUs (AMD EPYC).", "Our DFT code, r²SCAN single point with band energies, 4 runs (6 atoms, 72 k-points): from 4 s (bands at 10 k-points) to 7 s (bands at 51 k-points) on 4 vCPUs (AMD EPYC), summing to 22 s.", "Our DFT code, HSE06 single point with band energies (6 atoms, 75 k-points, bands at 4 k-points): 16 s on 16 vCPUs (AMD EPYC).", "Our DFT code, r²SCAN single point with band energies (6 atoms, 216 k-points, bands at 4 k-points): 6 s on 4 vCPUs (AMD EPYC).", "Our DFT code, r²SCAN DFPT Γ-point phonons, permittivity and Born charges with their ground state (6 atoms, 72 k-points, further k-points of its own for the field's response): 26 s on 4 vCPUs (AMD EPYC).", "Our DFT code, r²SCAN DFPT Γ-point phonons with their ground state (6 atoms, 300 k-points): 18 s on 16 vCPUs (AMD EPYC).", "pydefect, finite-size charge corrections, 15 runs: 2 to 4 s each on 4 vCPUs (AMD EPYC), summing to 34 s.", "Our DFT code, r²SCAN+rVV10 single point, 5 runs (48 atoms, 1 k-point): from 23 s (charged cell) to 63 s (spin-polarised) on 4 vCPUs (Intel Xeon), summing to 3.1 min.", "Our DFT code, r²SCAN+rVV10 single point with band energies, 2 runs (6 atoms, 216 k-points): 8 s (bands at 18 k-points) and 13 s (bands at 4 k-points) on 4 vCPUs (Intel Xeon).", "Its runs, timed or not, include those on the perfect crystal, and any on an element, but not those behind its hull of competing phases."]}}